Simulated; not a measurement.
{"formula": "CaAgMgF6", "space_group": "P4_2nm", "property": "piezoelectric response", "method": {"name": "r²SCAN, from the Berry phases and stresses of strained cells, the Born charges and the vibrations at Γ, at 0 K", "program": "dft", "known_error": "In our tests of r²SCAN on three crystals like wurtzite, d₃₃ was 2 to 20% from the measured one, and a soft crystal's coefficients, or those whose electrons' and atoms' parts largely cancel, can be much further off; none of those tests was on a magnet."}, "notes": ["The remaining notes are on the crystal's structure and ground state.", "r²SCAN can choose the wrong magnetic order, or give one to a crystal that really has none."], "caution": "The crystal's structure or ground state is in some doubt; see the notes after the results.", "structure": {"cell": {"a": 4.888, "c": 10.283}, "sites": [["Ag", "2a", 0, 0, 0], ["Ca", "2a", 0, 0, 0.3279], ["Mg", "2a", 0, 0, 0.6662], ["F", "4c", 0.185, 0.185, 0.8129], ["F", "4c", 0.1958, 0.1958, 0.5108], ["F", "4c", 0.2173, 0.2173, 0.1653]], "relaxed_in": "r²SCAN", "starting_structure": "a calculated one from the Alexandria database"}, "values": {"largest_longitudinal_e_C_per_m2": null, "largest_longitudinal_d_pC_per_N": null, "largest_shear_d_pC_per_N": null, "size_of_hydrostatic_d_pC_per_N": null, "largest_longitudinal_g_mV_m_per_N": null, "largest_thickness_coupling_k2_percent": null, "largest_shear_thickness_coupling_k2_percent": null, "largest_clamped_film_e31f_C_per_m2": null, "largest_harvesting_figure_GPa": null, "e_C_per_m2": null, "d_pC_per_N": null}, "ground_state": {"method": "r²SCAN", "program": "dft", "energy_above_hull_meV_per_atom": 86, "magnetic_order": "antiferromagnetic"}, "notes_on_the_results": {"notes": ["No reliable coefficients were found. A vibration at Γ is imaginary, at 90i cm⁻¹, so in r²SCAN the crystal would distort, unless zero-point motion or heat holds it. The response to a strain is given only at a minimum. That vibration's kinetic energy is 88% F. Moving the atoms along the vibration at 90i cm⁻¹ would lower the space group to Cm or Pc, or further, depending on how its components are combined.", "The remaining notes are on the crystal's structure and ground state.", "Without a U, the gap in r²SCAN of a compound with moments on an open d shell can be several times too narrow."]}, "run_times": {"this_property": ["r²SCAN finite-difference Γ-point phonons with their ground state (36 atoms, 84 k-points, spin-polarised): 77 min on 16 vCPUs (Intel Xeon).", "r²SCAN single point with Berry-phase polarisation, 55 runs (36 atoms, 128 k-points, spin-polarised): 56 s to 4.2 min each on 16 vCPUs, summing to 2.4 h.", "HSE06 single point (36 atoms, 24 k-points, spin-polarised): 1.9 min on 16 vCPUs (Intel Xeon).", "HSE06 DFPT permittivity and Born charges with their ground state (36 atoms, 24 k-points, further k-points of its own for the field's response, spin-polarised): 34 min on 32 vCPUs (Intel Xeon).", "Together these used 77 vCPU-hours."]}}